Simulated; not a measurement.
{"formula": "Sc5CN4", "space_group": "I4/m", "property": "orbital make-up of the electronic states", "method": {"name": "r²SCAN, with Löwdin's projections of the states", "program": "our DFT code", "known_error": "In our tests on 61 crystals, our DFT code and VASP agreed within 0.05 eV on a centre and 1 point on a share nine times in ten, but another choice of orbitals often changes a share by 10 to 60% of itself, and typically moves a centre by 0.1 eV, or by 0.3 for an early metal's d and 0.7 for a metal's p."}, "notes": ["Our DFT code projects the states on free atoms' orbitals, made orthogonal by Löwdin's method, and our own script averages over energy, so counts and shares are approximate.", "A shell's centre is the mean energy of the middle 80% of its filled states, over all its element's atoms, and its marks are the means around their 10% and 90% points. Its count includes its share of the bonds, so a formally empty shell has one too.", "What a shell has below the lowest energy that is counted, as in the 2s bands of N, O and F, is left out, so its count can be short.", "Energies are from the Fermi level, and states are counted down to −12 eV. A shell may have gaps between its marks, so its centre is a mean and needn't be a level. Weight in a distant band can pull a mark far out, and the centre too.", "Densities of states are of both spins, and are converged to about 5%, except beside narrow peaks and in dips. Those at the Fermi level are averaged over about 0.1 eV, so beside a steep edge they take in its tail.", "The rest of the states lies in shells that aren't named, such as most elements' outer s, or in no orbital, as between the atoms. Most metals' empty p shells aren't projected on, so their neighbours' counts and shares take in part of that weight.", "The d shell of Sc is wide enough to take in part of the neighbours' states, so its weight in the filled states and at the Fermi level can be too high."], "structure": {"cell": {"a": 7.188, "c": 4.508}, "sites": [["Sc", "2a", 0, 0, 0], ["Sc", "8h", 0.1954, 0.3963, 0], ["C", "2b", 0, 0, 0.5], ["N", "8h", 0.0993, 0.6993, 0]], "relaxed_in": "r²SCAN", "starting_structure": "a calculated one from the Alexandria database"}, "values": {"filled_shells": {"Sc 3d": {"electrons_per_atom": 1.5, "centre_eV": -2.15, "lower_mark_eV": -4.4, "upper_mark_eV": -0.7}, "C 2p": {"electrons_per_atom": 3.3, "centre_eV": -1.11, "lower_mark_eV": -3.1, "upper_mark_eV": -0.2}, "N 2p": {"electrons_per_atom": 4.2, "centre_eV": -2.3, "lower_mark_eV": -3.6, "upper_mark_eV": -1.2}}, "states_at_the_fermi_level_per_eV_per_atom": 0.28, "mean_states_per_eV_per_atom_in_ranges_from_the_fermi_level": {"−1.5 to 0 eV": 0.49, "−0.3 to 0 eV": 0.36, "0 to 0.3 eV": 0.23, "0 to 1.5 eV": 0.086}, "shares_at_the_fermi_level_percent": {"C 2p": 45, "N 2p": 29, "Sc 3d": 23, "the rest": 3}, "states_at_the_fermi_level_per_eV_per_atom_of_its_element": {"Sc 3d": 0.13, "C 2p": 1.26, "N 2p": 0.2}}, "ground_state": {"method": "r²SCAN", "program": "our DFT code", "energy_above_hull_meV_per_atom": 100, "magnetic_order": "none"}, "notes_on_the_results": {"notes": ["Within 1.5 eV of the Fermi level the density of states, per eV and atom and averaged over about 0.1 eV, is highest (0.80) at −1.40 eV. Within 1.5 eV of the Fermi level it is lowest (0.016) at +0.85 eV."]}, "run_times": {"this_property": ["Our DFT code, r²SCAN single point with density of states (10 atoms, 9×9×9 k-mesh, 17×17×17 k-mesh for the density of states): 27 s on 16 vCPUs (AMD EPYC)."]}}